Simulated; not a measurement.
{"formula": "Sr2ScPd4Sn3", "space_group": "P-4m2", "property": "relaxed structure and formation energy", "method": {"name": "r²SCAN", "program": "dft", "known_error": "On alloys and other crystals with few anions or none in our tests, it missed measured formation enthalpies by 0.05 eV per atom and volumes by 1.5% on average. Its competing phases and elements may have used any of our builds. Put on one zero, their energies agreed within 0.13 meV per atom in nine of ten, but about one magnetic run in fifty ended in another state."}, "notes": ["A learned potential took the relaxation's first steps, and DFT finished it. No distortion of lower symmetry was looked for, except any that an order of spins or orbitals brings, so the crystal may be unstable against one.", "The values with spin–orbit coupling rest on a further run, with no atom moved. All the others leave it out.", "The hull is built from a list of measured and predicted phases of these elements, in the same method. Most of those were relaxed by a learned potential and then loosely by DFT, which in a few left the potential's cell as it was.", "In our tests the cohesive energies of 22 transition metals missed by 0.4 eV per atom on average, and a compound carries its elements' errors in proportion.", "The states at the Fermi level are averaged over about 0.1 eV.", "A label such as Pd1 counts that element's sites, in the structure's order.", "Our list of phases has no other structure of this formula, so none was compared.", "r²SCAN puts grey tin, the reference for Sn, about 0.1 eV per atom too far below white tin, the metal (against the real difference in Mehl et al., arXiv:2010.07168). So a metal's formation energy can be about 0.1 eV too high for each Sn atom, as our fit to measured intermetallics also finds, with a wide scatter. That changes its energy above the hull only where elemental Sn is a competing phase."], "values": {"formation_energy_eV_per_atom": -0.792, "energy_above_hull_meV_per_atom": 48, "cohesive_energy_eV_per_atom": 4.17, "band_gap_eV": 0.0, "states_at_fermi_level_per_eV_per_atom": 0.46, "unenhanced_sommerfeld_coefficient_mJ_per_K2_per_mol_of_atoms": 1.07, "density_g_per_cm3": 7.18, "volume_Å3_per_atom": 23.17, "magnetic_order": "none", "formation_energy_with_spin_orbit_eV_per_atom": -0.788, "band_gap_with_spin_orbit_eV": 0.0, "states_at_fermi_level_with_spin_orbit_per_eV_per_atom": 0.46, "dimensions_of_bonding": 3, "is_polar": false, "nearest_neighbours_Å": {"Pd–Sn": 2.66, "Sc–Pd": 2.75, "Sr–Sn": 3.47}, "neighbours": {"Sr": "6 Sn (4 at 3.47 and 2 at 3.70 Å), 8 Pd (4 at 3.49 and 4 at 3.51 Å) and 2 Sc at 3.70 Å [1 more Sn at 4.03 Å]", "Sc": "4 Pd at 2.75 Å, 4 Sn at 3.23 Å and 4 Sr at 3.70 Å [distorted cuboctahedron]", "Pd1 and Pd2": "4 Sn at 2.67 Å, 4 Pd at 3.23 Å and 4 Sr at 3.49 Å", "Pd3": "3 Sn (1 at 2.66 and 2 at 2.75 Å), 2 Sc at 2.75 Å and 4 Sr at 3.51 Å", "Sn1": "4 Pd at 2.75 Å, 4 Sc at 3.23 Å and 4 Sr at 3.70 Å [distorted cuboctahedron]", "Sn2": "5 Pd (1 at 2.66 and 4 at 2.67 Å) and 4 Sr at 3.47 Å [1 more Sr at 4.03 Å]"}, "lowest_mixture_of_other_formulas": [{"formula": "SrPdSn", "space_group": "P2_1/c", "share_of_atoms": 0.6, "formation_energy_eV_per_atom": -0.808, "structure_is_from": "Alexandria"}, {"formula": "ScPd2Sn", "space_group": "Fm-3m", "share_of_atoms": 0.4, "formation_energy_eV_per_atom": -0.888, "structure_is_from": "the Materials Project"}], "energy_above_that_mixture_meV_per_atom": 48}, "structure": {"cell": {"a": 4.562, "c": 11.13}, "sites": [["Sr", "2g", 0, 0.5, 0.2621], ["Sc", "1a", 0, 0, 0], ["Pd", "1c", 0.5, 0.5, 0.5], ["Pd", "1d", 0, 0, 0.5], ["Pd", "2g", 0, 0.5, 0.8626], ["Sn", "1b", 0.5, 0.5, 0], ["Sn", "2g", 0, 0.5, 0.624]], "relaxed_in": "r²SCAN", "before_relaxation": {"source": "a calculated one from the Alexandria database", "space_group": "P-4m2", "cell": {"a": 4.58, "c": 11.269}, "sites": [["Sr", "2g", 0, 0.5, 0.2622], ["Sc", "1a", 0, 0, 0], ["Pd", "1c", 0.5, 0.5, 0.5], ["Pd", "1d", 0, 0, 0.5], ["Pd", "2g", 0, 0.5, 0.8626], ["Sn", "1b", 0.5, 0.5, 0], ["Sn", "2g", 0, 0.5, 0.6247]]}}, "notes_on_the_results": {"notes": ["The formation energy is relative to fcc Sr (ferromagnetic in r²SCAN, unlike the real metal; the moments lower that metal by about 8 meV per Sr atom), hcp Sc (ferromagnetic in r²SCAN, unlike the real metal; the moments lower that metal by about 40 meV per Sc atom), fcc Pd (ferromagnetic in r²SCAN, unlike the real metal; the moments lower that metal by about 10 meV per Pd atom) and grey Sn.", "No lower state came from starting with parallel spins."]}, "run_times": {"relaxation_and_ground_state": ["The learned potential PET-MAD, first guess at the structure, which DFT may not use (10 atoms): 24 s on 4 vCPUs (Intel Xeon).", "r²SCAN single point, 5 runs (10 atoms): from 12 s (128 k-points, light settings) to 29 s (384 k-points) on 4 vCPUs (AMD EPYC), summing to 1.7 min.", "r²SCAN relaxation (10 atoms, 192 k-points, 5 steps): 12 s on 16 vCPUs (AMD EPYC).", "r²SCAN single point with band energies (10 atoms, 196 k-points, bands at 111 k-points): 17 s on 16 vCPUs (AMD EPYC).", "r²SCAN single point with density of states (10 atoms, 147 k-points, 1,176-point k-mesh for the density of states): 14 s on 16 vCPUs (AMD EPYC).", "r²SCAN+SOC single point with density of states (10 atoms, 147 k-points, 1,176-point k-mesh for the density of states): 48 s on 16 vCPUs (AMD EPYC).", "Together these used 33 vCPU-minutes."]}}